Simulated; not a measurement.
{"formula": "K2Li2CeS4", "space_group": "C2/m", "property": "effective masses", "method": {"name": "r²SCAN without spin–orbit coupling or phonons, as the bare bands' conductivity masses, averaged over each edge's carriers at 300 K", "program": "The DFT code and BoltzTraP2 26.3.1"}, "notes": ["A carrier's mass is the harmonic mean over directions.", "The distance to the next band is the least at one k-point, among the states within 0.1 eV of the edge.", "A density-of-states mass gives the effective density of states at 300 K, and can lie under the conductivity mass where a band isn't parabolic.", "Values are capped at 50 mₑ. A heavier mass is only rough, and the interpolation's noise can make it far too light.", "Coordinates of k are in the reciprocal axes of the conventional cell.", "The remaining notes are on the crystal's structure and ground state.", "r²SCAN leaves the 4f electron of trivalent Ce at the Fermi level, which can make an insulator a metal. A partly filled 4f shell has several states in r²SCAN, and a calculation can end in one that is up to 0.1 eV per atom above the lowest.", "The gap in r²SCAN is typically 20 to 30% too narrow, by our tests."], "caution": "Some of these results are doubtful; see the notes after them.", "structure": {"cell": {"a": 14.785, "b": 4.111, "c": 7.446, "beta": 110.44}, "sites": [["K", "4i", 0.1384, 0, 0.5623], ["Li", "4i", 0.3173, 0, 0.01], ["Ce", "2a", 0, 0, 0], ["S", "4i", 0.1963, 0, 0.1691], ["S", "4i", 0.4826, 0, 0.2323]], "relaxed_in": "r²SCAN", "starting_structure": "a calculated one from the Alexandria database"}, "values": {"electron_mass_mₑ": "over 50", "electron_masses_by_direction_mₑ": {"along b": 22, "at 4° from c": "over 50", "at 4° from the normal to the bc plane": "over 50"}, "electron_density_of_states_mass_mₑ": 29, "effective_density_of_conduction_states_at_300_K_per_cm3": 3.9e+21, "conduction_bottom_at": "Γ", "distance_to_the_next_conduction_band_eV": 0.0, "hole_mass_mₑ": 2.7, "hole_masses_by_direction_mₑ": {"at 4° from a": 1.5, "along b": 3.1, "at 4° from the normal to the ab plane": 8.2}, "hole_density_of_states_mass_mₑ": 3.5, "effective_density_of_valence_states_at_300_K_per_cm3": 1.7e+20, "valence_top_at": "zone-boundary point k = (1, 0, 0)", "distance_to_the_next_valence_band_eV": 0.08}, "ground_state": {"method": "r²SCAN", "program": "dft", "energy_above_hull_meV_per_atom": 7, "magnetic_order": "none"}, "notes_on_the_results": {"notes": ["The conduction band comes within 0.02 eV of its bottom at the zone-boundary point k = (1, 0, 0) too.", "Electrons, whose edge lies at Γ: 21.9 mₑ along b, 660 at 4° from c and 2000 at 4° from the normal to the bc plane, with a harmonic mean of 63. Their band comes within 0.02 eV of that edge at the zone-boundary point k = (1, 0, 0), where the gap counts as direct. Their density-of-states mass, with all bands and valleys, is 28.8 mₑ. At the edge's own wavevector, the next band lies 0.13 eV higher. Among the states within 0.1 eV of the edge, that vertical distance falls to zero.", "HSE06 puts the conduction bottom at zone-boundary point k = (0.5, 0.5, −0.5), so the electrons' masses may differ from these.", "With spin–orbit coupling the conduction bottom is at a point near k = (0.39, 0.5, −0.03), so the electrons' masses may differ from these.", "The conduction band may be cerium's 4f, which r²SCAN misplaces.", "The remaining notes are on the crystal's structure and ground state.", "Its Ce comes out tetravalent, with no moment, which is doubtful in a compound without N, O, F or Cl: in our tests Ce was trivalent in all 30 such compounds that had a gap and a measured structure, though most of their formulas ask for that. So the real crystal, if it exists, may have moments on Ce, and then a narrower gap or none, whatever the method's usual error."], "on_the_method": {"known_error": "We have no test on bands as narrow as its electrons', whose masses depend strongly on the functional, and whose real carriers often hop as small polarons."}}, "run_times": {"this_property": ["r²SCAN single point with band energies (9 atoms, 48 k-points, bands at 86 k-points): 20 s on 4 vCPUs (Intel Xeon).", "r²SCAN single point with band energies, 4 runs (9 atoms, 48 k-points): from 13 s to 18 s (both of those: bands at 320 k-points) on 16 vCPUs (Intel Xeon), summing to 63 s.", "BoltzTraP2, band interpolation and Boltzmann transport (9 atoms, 11 bands, 617 irreducible k-points): 12 s on 4 vCPUs (AMD EPYC).", "Together these used 19 vCPU-minutes."]}}